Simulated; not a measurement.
{"formula": "Sr4PdIn3", "space_group": "Pmm2", "property": "Bader charges", "method": {"name": "r²SCAN, with Bader's analysis of the density", "program": "our DFT code", "known_error": "In our tests on over 100 crystals, our DFT code's and VASP's mean charges of an element differed by 0.01 e in the median, and by about 0.3 e at most, in perchlorates, where our DFT code's match a calculation with all the electrons."}, "notes": ["Sites are numbered by element in the order of the structure's list, and are given only where an element's atoms differ by 0.05 e or more.", "A Bader charge is not an oxidation state: in a salt it's usually smaller, and in an alloy it also counts how the atoms share the space.", "Our own script averages the atoms' charges, and gives any maximum of the density on a bond between two like atoms of a non-metal or metalloid to those atoms.", "Electrons between the atoms, as in an electride, count as an atom's unless the density has a maximum there."], "values": {"mean_charges_e": {"Sr": 1.31, "Pd": -1.51, "In": -1.24}, "charges_of_unlike_sites_e": {"In1": -1.04, "In2": -1.31, "In3": -1.37}, "mean_basin_volumes_Å3": {"Sr": 23.6, "Pd": 40.5, "In": 45.8}}, "structure": {"cell": {"a": 4.611, "b": 4.83, "c": 12.228}, "sites": [["Sr", "1a", 0, 0, 0], ["Sr", "1b", 0, 0.5, 0.3012], ["Sr", "1c", 0.5, 0, 0.5234], ["Sr", "1d", 0.5, 0.5, 0.795], ["Pd", "1a", 0, 0, 0.708], ["In", "1b", 0, 0.5, 0.5986], ["In", "1c", 0.5, 0, 0.2262], ["In", "1d", 0.5, 0.5, 0.0793]], "relaxed_in": "r²SCAN", "starting_structure": "a calculated one from the Alexandria database"}, "ground_state": {"method": "r²SCAN", "program": "our DFT code", "energy_above_hull_meV_per_atom": 35, "magnetic_order": "none"}, "run_times": {"this_property": ["Our DFT code, r²SCAN single point with Bader charges (8 atoms, 336 k-points): 46 s on 4 vCPUs (AMD EPYC)."]}}